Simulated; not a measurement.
{"title": "On InF₃(01-12), one In atom takes 3 Cl in exchange for the surface's halide", "sort": "ligand exchange", "process": "A model of a step in thermal atomic layer etching. Materials and reagents are varied systematically, so this pair needn't be a known or workable etch.", "surface": "InF₃(01-12). The reacting atom is one of the top In atoms, chosen for its low coordination. It starts with 6 F as neighbours, of which no F is terminal.", "notation": "Each energy is that of its equation's right side less the left, so it's negative where energy is released. What isn't in square brackets is a gas.", "series": [{"series": "On fluorides and fluorinated surfaces, a metal atom takes 3 Cl in exchange for the surface's halide", "what_changes": "the surface", "here": "InF₃(01-12)"}, {"series": "On InF₃(01-12), one In atom takes 3 of an anionic ligand in exchange for the surface's halide", "what_changes": "the ligand", "here": "Cl"}, {"series": "On InF₃(01-12), one In atom takes one Cl after another", "what_changes": "their number", "here": 3}, {"series": "On fluorides and fluorinated surfaces, a metal atom takes as many Cl as its valence", "what_changes": "the surface", "here": "InF₃(01-12)"}], "method": {"slab": "The slab was cut from the crystal, at r²SCAN+rVV10's lattice, as a stoichiometric and nonpolar one whose ending the learned potential PET-MAD chose. Both its sides were relaxed in r²SCAN+rVV10 before its lowest atoms were held. As it relaxed, the face rebuilt itself, so that its top octahedra share edges in pairs, and none has a terminal F. For this record DFT relaxed all but the 24 held atoms of the slab's 96 (In₂₄F₇₂), in a periodic cell of 11.46 by 11.74 Å at 61° (1.17 nm²) that is 30 Å high.", "dft": "Plane-wave PAW DFT in our DFT code, with a cutoff of 570 eV (around which the plane waves fade out), the Γ point alone, Gaussian smearing of 0.02 eV and a dipole correction. Each gas is one molecule in a box, at the same cutoff. Structures were converged on r²SCAN+rVV10's own forces, to 0.03 eV/Å unless a doubt says otherwise, by our optimiser, in which a learned potential only chooses the next point. Each energy is then a single point with a search for lower electronic states, magnetic ones included. The values in HSE06-D3(BJ), rev-vdW-DF2, RPBE and ωB97M-V are such single points on r²SCAN+rVV10's structures, and not those methods' own minima or saddles. RPBE has no dispersion term, so can put a state that dispersion binds, as it does a large adsorbed molecule, far too high.", "search": "Each changed surface was searched with the potential PET-MAD-S 1.6, learned from r²SCAN without spin, with D3(BJ) added, in 432 to 480 relaxations from random starts, short hot dynamics, ligands placed anew and hops of anions. Only forms in which every ligand is whole and bonded to the reacting atom, and no other metal atom has moved by over 1.6 Å, were counted. Those counts include a deeper search, from new starts and with more moves of anions, for the surface with 2 Cl on its In atom and 2 F fewer, the surface with 3 Cl on its In atom and 3 F fewer and the surface without its In atom and 3 F. The vacancy was also searched without the limit on moves, which found nothing over 0.1 eV below the given form. More starts were then made from these states' forms and their relatives' (with other ligands, or more or fewer, on this slab or a like one), and most were first relaxed and ranked with a second learned potential. Such a start led DFT to the given form of [the surface without its In atom and 3 F]. This record's counts and times leave out that ranking, and the starts that weren't kept. Molecules' shapes and spins were searched with the learned potential OrbMol-v2. DFT relaxed the lowest one or few of each, and its own lowest is given. A lower form may exist.", "crystal": "The bulk crystal is InF₃ in the space group R-3c, relaxed in r²SCAN+rVV10, with a 5×5×5 mesh of k-points."}, "known_errors": ["This sort missed our check against the temperatures at which chlorosilanes and TiCl₄ begin to etch fluoride powders, which tests only an order. Over 17 cases, the energy of an atom's whole removal from one flat face in r²SCAN+rVV10 put 28 of 38 like pairs (74%) in the measured order, where the mark was 75% and chance gives 50%. Those cases rest on seven slabs, and no other ligand or sort of surface was tested.", "A search with twice the effort and another seed led DFT to a form of one of the changed surfaces over 0.1 eV lower in 11 of 46 repeated cases (by up to 1.33 eV). Those repeats were made without any deeper search. On halides, slabs with 1.5 to 2.1 times the atoms changed 12 cases' energies by 0.076 eV on average (2.1% of their mean size), and by at most 0.22. VASP, on the same structures and where it found the same total moments, changed 26 cases' energies by 0.035 eV on average (1.3% of their mean size), and by at most 0.18. A finer k-mesh changed 24 cases' energies by 0.007 eV on average (0.2% of their mean size), and by at most 0.08.", "With two or more ligands on the atom, one search alone can miss a far lower form. ", "Molecules and crystals passed our check of the changes between like cases, against measured or tabulated enthalpies, which include the vibrations that these energies lack. r²SCAN+rVV10's mean errors, with their shares of the enthalpies' mean size, were 0.17 eV (5%) for 19 sublimations of halides, 0.10 eV (9%) for 13 gaseous dimers and adducts, 0.31 eV (33%) for 9 gas reactions that each exchange two to four F for Cl (half of it from InF₃ alone) and 0.33 eV (35%) for 4 reactions that form gaseous acetylacetonates. In the first two groups its values mostly lie above the enthalpies. On r²SCAN+rVV10's structures the four shares were 4, 8, 50 and 52% in HSE06-D3(BJ); 11, 10, 39 and 46% in rev-vdW-DF2; 43, 42, 41 and 53% in RPBE; 4, 5, 35 and 24% in ωB97M-V.", "Energies are electronic ones, extrapolated to no smearing, with no zero-point, thermal or entropy terms and no spin–orbit coupling. They hold for this slab and coverage, and the slab's size wasn't varied for this case.", "These are differences between minima. No barrier was calculated, nor any decomposition of the ligands, and each gas is the one written molecule, though some would condense or form larger ones."], "values": [{"quantity": "energy to take up the last ligand from its acid", "definition": "[the surface with 2 Cl on its In atom and 2 F fewer] + HCl → [the surface with 3 Cl on its In atom and 3 F fewer] + HF", "eV": {"r²SCAN+rVV10": 0.1, "HSE06-D3(BJ)": -0.03, "rev-vdW-DF2": 0.05, "RPBE": 0.27, "ωB97M-V": 0.05}, "agreement": "The 4 methods with dispersion lie on both sides of zero, and span 0.13 eV. RPBE, without dispersion, has the same sign as r²SCAN+rVV10."}, {"quantity": "energy for the atom to leave with its ligands", "definition": "[the surface with 3 Cl on its In atom and 3 F fewer] → [the surface without its In atom and 3 F] + InCl₃", "eV": {"r²SCAN+rVV10": 3.2, "HSE06-D3(BJ)": 2.87, "rev-vdW-DF2": 2.42, "RPBE": 0.58, "ωB97M-V": 3.04}, "agreement": "The 4 methods with dispersion agree on the sign, and span 0.78 eV, or 24% of r²SCAN+rVV10's value. RPBE, without dispersion, has the same sign as r²SCAN+rVV10."}, {"quantity": "energy for the atom to leave as its plain halide", "definition": "[the starting surface] → [the surface without its In atom and 3 F] + InF₃", "eV": {"r²SCAN+rVV10": 4.86, "HSE06-D3(BJ)": 4.41, "rev-vdW-DF2": 3.85, "RPBE": 2.49, "ωB97M-V": 4.68}, "agreement": "The 4 methods with dispersion agree on the sign, and span 1.01 eV, or 21% of r²SCAN+rVV10's value. RPBE, without dispersion, has the same sign as r²SCAN+rVV10."}, {"quantity": "energy of the whole removal from this site", "definition": "[the starting surface] + 3 HCl → [the surface without its In atom and 3 F] + InCl₃ + 3 HF", "eV": {"r²SCAN+rVV10": 3.01, "HSE06-D3(BJ)": 2.31, "rev-vdW-DF2": 2.08, "RPBE": 0.81, "ωB97M-V": 2.75}, "agreement": "The 4 methods with dispersion agree on the sign, and span 0.93 eV, or 31% of r²SCAN+rVV10's value. RPBE, without dispersion, has the same sign as r²SCAN+rVV10."}, {"quantity": "energy of the whole removal from the bulk crystal", "definition": "[one In atom's share of the bulk crystal] + 3 HCl → InCl₃ + 3 HF", "eV": {"r²SCAN+rVV10": 1.82, "HSE06-D3(BJ)": 1.23, "rev-vdW-DF2": 1.17, "RPBE": 0.26, "ωB97M-V": 1.59}, "agreement": "The 4 methods with dispersion agree on the sign, and span 0.65 eV, or 36% of r²SCAN+rVV10's value. RPBE, without dispersion, has the same sign as r²SCAN+rVV10."}, {"quantity": "dimerisation energy of the product", "definition": "2 InCl₃ → (InCl₃)₂", "eV": {"r²SCAN+rVV10": -1.41, "HSE06-D3(BJ)": -1.3, "rev-vdW-DF2": -1.16, "RPBE": -0.77, "ωB97M-V": -1.32}, "agreement": "The 4 methods with dispersion agree on the sign, and span 0.25 eV, or 18% of r²SCAN+rVV10's value. RPBE, without dispersion, has the same sign as r²SCAN+rVV10."}, {"quantity": "energy to take up the last ligand from another reagent", "definition": "[the surface with 2 Cl on its In atom and 2 F fewer] + SiCl₄ → [the surface with 3 Cl on its In atom and 3 F fewer] + SiFCl₃", "eV": {"r²SCAN+rVV10": -0.44, "HSE06-D3(BJ)": -0.47, "rev-vdW-DF2": -0.43, "RPBE": -0.2, "ωB97M-V": -0.48}, "agreement": "The 4 methods with dispersion agree on the sign, and span 0.05 eV, or 11% of r²SCAN+rVV10's value. RPBE, without dispersion, has the same sign as r²SCAN+rVV10."}, {"quantity": "energy of the whole removal from this site by that reagent", "definition": "[the starting surface] + 3 SiCl₄ → [the surface without its In atom and 3 F] + InCl₃ + 3 SiFCl₃", "eV": {"r²SCAN+rVV10": 1.38, "HSE06-D3(BJ)": 1.01, "rev-vdW-DF2": 0.65, "RPBE": -0.58, "ωB97M-V": 1.19}, "agreement": "The 4 methods with dispersion agree on the sign, and span 0.73 eV, or 53% of r²SCAN+rVV10's value. RPBE, without dispersion, has the opposite sign to r²SCAN+rVV10."}], "notes": ["In the search for the surface with 2 Cl on its In atom and 2 F fewer, the learned potential met a form 0.34 eV below its own lowest, in which a ligand was no longer bonded to the reacting atom, and which DFT didn't calculate. That form was passed over, so the state may be metastable.", "In the search for the surface with 3 Cl on its In atom and 3 F fewer, the learned potential met a form 0.44 eV below its own lowest, in which a ligand was no longer bonded to the reacting atom, and which DFT didn't calculate. That form was passed over, so the state may be metastable.", "With 3 Cl, 1 Cl lies under the surface, and no way there was calculated. So that state's energy isn't that of binding on top."], "states": {"about": "All of these are r²SCAN+rVV10's, unless a key names another method. An atom's number is its place in the cell, and a bonded neighbour is any atom within about 1.3 times the sum of the covalent radii. A slab's gap and edges are those of the whole thin slab at its k-points, surface states and underside included, so they aren't the material's own. Where a molecule has no bound empty level, its LUMO is a state of its box. The dipole is the whole cell's, and is positive where its positive end is on top. Numbers differ from state to state. Positions are those of the reacting atom, its ligands and their bonded neighbours, or of the atoms around a vacancy, with the vacuum along +z.", "each": [{"state": "the starting surface", "formula": "In₂₄F₇₂", "bonded_neighbours_Å": {"In22": "F41 2.08, F42 2.08, F74 2.09, F86 2.09, F88 2.10, F91 2.13"}, "bonds_that_tie_it_to_the_surface_Å": {"In22": [2.08, 2.08, 2.09, 2.09, 2.1, 2.13]}, "bader_charges_e": {"In22": 2.23}, "gap_eV": {"r²SCAN+rVV10": 4.75, "HSE06-D3(BJ)": 6.19}, "band_edges_from_the_vacuum_eV": {"r²SCAN+rVV10": {"highest_filled": -9.62, "lowest_empty": -4.87}, "HSE06-D3(BJ)": {"highest_filled": -10.73, "lowest_empty": -4.55}}, "dipole_e_Å": -0.01, "positions_Å": "In22 2.01 -0.08 14.93; F41 0.46 1.10 15.64; F42 1.37 0.62 13.08; F74 3.32 1.38 15.64; F86 3.42 -1.03 13.72; F88 0.45 -1.48 14.90; F91 3.22 -1.28 16.20"}, {"state": "the surface with 2 Cl on its In atom and 2 F fewer", "formula": "In₂₄Cl₂F₇₀", "other_starts_relaxed_by_dft_lie_higher_by_eV": [0.05, 0.05, 0.19], "bonded_neighbours_Å": {"In22": "F85 2.07, F41 2.08, F73 2.10, F87 2.12, Cl95 2.46, Cl96 2.56"}, "bonds_that_tie_it_to_the_surface_Å": {"In22": [2.07, 2.08, 2.1, 2.12]}, "ligands'_bonds_to_metal_atoms_Å": ["Cl: Cl95–In21 2.50, Cl95–In22 2.46", "Cl: Cl96–In22 2.56, Cl96–In24 2.51"], "rise_from_its_starting_place_Å": 0.06, "bader_charges_e": {"In22": 2.08, "Cl95": -0.55, "Cl96": -0.57, "sum over the ligands": -1.12}, "gap_eV": {"r²SCAN+rVV10": 3.78, "HSE06-D3(BJ)": 4.82}, "dipole_e_Å": -0.01}, {"state": "the surface with 3 Cl on its In atom and 3 F fewer", "formula": "In₂₄Cl₃F₆₉", "other_starts_relaxed_by_dft_lie_higher_by_eV": [0.04, 0.15, 0.16], "bonded_neighbours_Å": {"In22": "F84 2.09, F72 2.12, F86 2.13, Cl94 2.46, Cl95 2.50, Cl96 2.51"}, "bonds_that_tie_it_to_the_surface_Å": {"In22": [2.09, 2.12, 2.13]}, "ligands'_bonds_to_metal_atoms_Å": ["Cl: Cl94–In21 2.61, Cl94–In22 2.46", "Cl: Cl95–In8 2.56, Cl95–In21 2.99, Cl95–In22 2.50", "Cl: Cl96–In22 2.51, Cl96–In24 2.55"], "rise_from_its_starting_place_Å": 0.52, "bader_charges_e": {"In22": 1.99, "Cl94": -0.55, "Cl95": -0.59, "Cl96": -0.56, "sum over the ligands": -1.71}, "gap_eV": {"r²SCAN+rVV10": 3.69, "HSE06-D3(BJ)": 4.73}, "band_edges_from_the_vacuum_eV": {"r²SCAN+rVV10": {"highest_filled": -8.59, "lowest_empty": -4.9}, "HSE06-D3(BJ)": {"highest_filled": -9.31, "lowest_empty": -4.58}}, "dipole_e_Å": -0.06, "positions_Å": "In8 1.20 -0.01 11.10; In21 -0.81 2.51 14.96; In22 2.07 -0.20 15.45; In24 4.48 -2.63 14.97; F72 3.39 1.42 15.80; F84 3.40 -1.07 14.10; F86 0.56 -1.62 14.97; Cl94 0.20 0.83 16.69; Cl95 1.29 1.05 13.43; Cl96 3.58 -1.43 17.03"}, {"state": "HCl", "formula": "HCl", "bonded_neighbours_Å": {"H1": "Cl2 1.28"}, "bader_charges_e": {"H1": 0.29, "Cl2": -0.29}}, {"state": "HF", "formula": "HF", "bonded_neighbours_Å": {"H1": "F2 0.92"}, "bader_charges_e": {"H1": 0.72, "F2": -0.72}}, {"state": "the surface without its In atom and 3 F", "formula": "In₂₃F₆₉", "other_starts_relaxed_by_dft_lie_higher_by_eV": [0.22, 0.49, 0.71, 0.75], "bonded_neighbours_Å": {"F41": "In21 2.05, In8 2.10", "In21": "F40 1.93, F34 2.05, F41 2.05, F81 2.09, F69 2.09", "F40": "In21 1.93", "F84": "In9 2.07, In23 2.17", "F72": "In20 2.10, In17 2.14", "In23": "F59 2.07, F75 2.09, F68 2.10, F87 2.10, F74 2.15, F84 2.17", "F87": "In23 2.10, In9 2.14", "In9": "F84 2.07, F77 2.09, F82 2.10, F88 2.10, F43 2.10, F87 2.14"}, "gap_eV": {"r²SCAN+rVV10": 3.93, "HSE06-D3(BJ)": 5.39}, "dipole_e_Å": -0.36, "positions_Å": "In9 -5.19 -0.58 14.92; In21 -0.12 1.24 14.42; In23 -7.16 -3.26 14.96; F40 -0.06 1.31 16.34; F41 1.30 0.51 13.12; F72 3.00 3.24 15.85; F84 -6.94 -1.30 14.07; F87 -6.02 -2.05 16.24"}, {"state": "InCl₃", "formula": "InCl₃", "bonded_neighbours_Å": {"In1": "Cl2 2.30, Cl3 2.30, Cl4 2.30"}, "bader_charges_e": {"In1": 1.62, "Cl2": -0.54, "Cl3": -0.54, "Cl4": -0.54}, "homo_lumo_gap_eV": {"r²SCAN+rVV10": 4.79, "HSE06-D3(BJ)": 5.73}, "positions_Å": "In1 7.91 8.01 7.95; Cl2 7.73 6.33 9.51; Cl3 6.33 9.67 7.86; Cl4 9.68 8.03 6.49"}, {"state": "InF₃", "formula": "InF₃", "bonded_neighbours_Å": {"In1": "F4 1.92, F3 1.92, F2 1.92"}, "bader_charges_e": {"In1": 2.05, "F4": -0.68}}, {"state": "(InCl₃)₂", "formula": "In₂Cl₆", "bonded_neighbours_Å": {"In1": "Cl4 2.30, Cl3 2.30, Cl2 2.51, Cl7 2.51", "In5": "Cl6 2.30, Cl8 2.30, Cl7 2.51, Cl2 2.51"}, "bader_charges_e": {"In1": 1.66, "In5": 1.66, "Cl8": -0.54}}, {"state": "SiCl₄", "formula": "SiCl₄", "bonded_neighbours_Å": {"Si1": "Cl3 2.02, Cl2 2.02, Cl5 2.02, Cl4 2.02"}, "bader_charges_e": {"Si1": 3.03, "Cl5": -0.76}}, {"state": "SiFCl₃", "formula": "SiCl₃F", "bonded_neighbours_Å": {"Si1": "F2 1.57, Cl3 2.01, Cl4 2.01, Cl5 2.01"}, "bader_charges_e": {"Si1": 3.14, "F2": -0.86, "Cl5": -0.76}}]}, "run_times": ["r²SCAN+rVV10 relaxation in our DFT code, with the learned potential PET-MAD choosing the steps, 19 runs (92 to 96 atoms): 27 to 75 s each on 16 vCPUs (AMD EPYC, AMD EPYC 9755).", "r²SCAN+rVV10 single point in our DFT code, with a search for lower electronic states, 19 runs (92 to 96 atoms): 34 to 104 s each on 16 vCPUs (AMD EPYC, AMD EPYC 9755).", "search for low forms with the learned potential PET-MAD and D3(BJ), 9 runs (92 to 96 atoms): 831 to 2,980 s each on 16 vCPUs (AMD EPYC, Intel Xeon).", "search for low forms with the learned potential PET-MAD and D3(BJ) (96 atoms): 1,426 s on 32 vCPUs (AMD EPYC).", "rev-vdW-DF2 single point in our DFT code, with a search for lower electronic states, 5 runs (92 to 96 atoms): 29 to 76 s each on 16 vCPUs (AMD EPYC, AMD EPYC 9755).", "RPBE single point in our DFT code, with a search for lower electronic states, 5 runs (92 to 96 atoms): 19 to 54 s each on 16 vCPUs (AMD EPYC, AMD EPYC 9755).", "HSE06-D3(BJ) single point in our DFT code, with a search for lower electronic states, 4 runs (92 to 96 atoms): 14 to 15 s each on one H200.", "ωB97M-V single point in our DFT code, with a search for lower electronic states, 4 runs (92 to 96 atoms): 20 to 52 s each on one H200.", "search for a molecule's low forms with the learned potential OrbMol-v2, 7 runs (2 to 7 atoms): 9 to 20 s each on 8 vCPUs (AMD EPYC).", "r²SCAN+rVV10 relaxation of a molecule in our DFT code, with the learned potential OrbMol-v2 choosing the steps, 7 runs (2 to 8 atoms): 12 to 20 s each on 16 vCPUs (AMD EPYC).", "r²SCAN+rVV10 single point of a molecule in our DFT code, with a search for lower electronic states, 6 runs (2 to 5 atoms): 28 to 37 s each on 8 vCPUs (AMD EPYC).", "rev-vdW-DF2 single point of a molecule in our DFT code, with a search for lower electronic states, 6 runs (2 to 5 atoms): 18 to 26 s each on 8 vCPUs (AMD EPYC).", "RPBE single point of a molecule in our DFT code, with a search for lower electronic states, 6 runs (2 to 5 atoms): 9 to 12 s each on 8 vCPUs (AMD EPYC).", "HSE06-D3(BJ) single point of a molecule in our DFT code, with a search for lower electronic states, 6 runs (2 to 5 atoms): 17 to 28 s each on 8 vCPUs (AMD EPYC).", "ωB97M-V single point of a molecule in our DFT code, with a search for lower electronic states, 6 runs (2 to 5 atoms): 55 to 99 s each on 8 vCPUs (AMD EPYC).", "HSE06-D3(BJ) single point in our DFT code, with a search for lower electronic states (92 atoms): 12 s on one H100.", "ωB97M-V single point in our DFT code, with a search for lower electronic states (92 atoms): 25 s on one H100.", "r²SCAN+rVV10 single point of a molecule in our DFT code, with a search for lower electronic states (8 atoms): 27 s on 16 vCPUs (AMD EPYC).", "rev-vdW-DF2 single point of a molecule in our DFT code, with a search for lower electronic states (8 atoms): 18 s on 16 vCPUs (AMD EPYC).", "RPBE single point of a molecule in our DFT code, with a search for lower electronic states (8 atoms): 8 s on 16 vCPUs (AMD EPYC).", "HSE06-D3(BJ) single point of a molecule in our DFT code, with a search for lower electronic states (8 atoms): 16 s on one H100.", "ωB97M-V single point of a molecule in our DFT code, with a search for lower electronic states (8 atoms): 18 s on one H200.", "r²SCAN+rVV10 single point of the bulk crystal in our DFT code, with a search for lower electronic states (8 atoms): 4 s on 16 vCPUs (AMD EPYC).", "rev-vdW-DF2 single point of the bulk crystal in our DFT code, with a search for lower electronic states (8 atoms): 5 s on 16 vCPUs (AMD EPYC).", "RPBE single point of the bulk crystal in our DFT code, with a search for lower electronic states (8 atoms): 4 s on 16 vCPUs (AMD EPYC).", "HSE06-D3(BJ) single point of the bulk crystal in our DFT code, with a search for lower electronic states (8 atoms): 83 s on 16 vCPUs (AMD EPYC).", "ωB97M-V single point of the bulk crystal in our DFT code, with a search for lower electronic states (8 atoms): 22 s on one H200."]}